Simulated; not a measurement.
{"formula": "PbMoP2O8", "space_group": "C2/c", "property": "electric field gradients and quadrupole couplings", "method": {"name": "r²SCAN+U (U = 2.7 eV on Mo)", "program": "dft", "known_error": "In our tests on 74 crystals, none a known magnet or with a U, 83 quadrupole couplings lay typically 10% from the measured ones, but small ones can be far off, and in four salts with nearly degenerate d orbitals Fe's Mössbauer splittings were mostly 1.6 to 3 times too large."}, "notes": ["The gradients are for atoms at rest. Vzz is the tensor's principal value of largest size. A coupling is the size of eQVzz/h, for the isotope's tabulated quadrupole moment Q (Stone, IAEA, INDC(NDS)-0833, 2021). A site's number counts its element's sites in the structure's order.", "Spin–orbit coupling is left out, which can move the gradients at and beside Pb. In our tests it moved some heavy elements' by next to nothing, and Bi's in Bi₂Se₃ by over half.", "We haven't compared a gradient at Pb with measurement, so the known error doesn't cover it.", "The gradients are those of the magnetic state, whose order, uneven filling of the orbitals or slight distortion can give a site a gradient or an asymmetry that the structure's symmetry forbids. Where it makes a site's atoms differ, the largest is given. An NQR line leaves out the hyperfine field of that order, which would split it.", "The remaining notes are on the crystal's structure and ground state.", "The gap in r²SCAN+U may be too narrow, but a U on Mo or W can also open a gap in a crystal that is really a metal.", "r²SCAN+U can choose the wrong magnetic order, or give one to a crystal that really has none."], "caution": "Some of these results are doubtful; see the notes after them.", "structure": {"cell": {"a": 14.164, "b": 14.269, "c": 6.597, "beta": 102.2}, "sites": [["Pb", "8f", 0.1258, 0.1155, 0.4587], ["Mo", "8f", 0.1332, 0.3582, 0.814], ["P", "8f", 0.1126, 0.4039, 0.3034], ["P", "8f", 0.1269, 0.1345, 0.963], ["O", "4e", 0, 0.4252, 0.25], ["O", "4e", 0, 0.6299, 0.25], ["O", "8f", 0.0447, 0.1342, 0.0824], ["O", "8f", 0.1194, 0.215, 0.8036], ["O", "8f", 0.1276, 0.0444, 0.8372], ["O", "8f", 0.1365, 0.3446, 0.4992], ["O", "8f", 0.1382, 0.3489, 0.1267], ["O", "8f", 0.1596, 0.4992, 0.3327], ["O", "8f", 0.22, 0.1488, 0.1321]], "relaxed_in": "r²SCAN+U (U = 2.7 eV on Mo)", "starting_structure": "a measured one from the Crystallography Open Database"}, "values": {"sites": {"Pb": {"Vzz_1e21_V_per_m2": 9.07, "asymmetry": 0.83}, "Mo": {"Vzz_1e21_V_per_m2": -6.03, "asymmetry": 0.73, "isotope": "95Mo", "quadrupole_coupling_size_MHz": 3.21, "highest_NQR_line_MHz": 0.888}, "P1": {"Vzz_1e21_V_per_m2": 5.95, "asymmetry": 0.1}, "P2": {"Vzz_1e21_V_per_m2": 1.63, "asymmetry": 0.59}, "O1": {"Vzz_1e21_V_per_m2": 14.8, "asymmetry": 0.04, "Vzz_axis": "towards a neighbouring P", "isotope": "17O", "quadrupole_coupling_size_MHz": 9.19, "highest_NQR_line_MHz": 2.76}, "O2": {"Vzz_1e21_V_per_m2": -1.59, "asymmetry": 0.41, "Vzz_axis": "towards a neighbouring Mo", "isotope": "17O", "quadrupole_coupling_size_MHz": 0.987, "highest_NQR_line_MHz": 0.287}, "O3": {"Vzz_1e21_V_per_m2": 8.65, "asymmetry": 0.44, "Vzz_axis": "towards a neighbouring P", "isotope": "17O", "quadrupole_coupling_size_MHz": 5.35, "highest_NQR_line_MHz": 1.55}, "O4": {"Vzz_1e21_V_per_m2": 9.59, "asymmetry": 0.34, "Vzz_axis": "towards a neighbouring P", "isotope": "17O", "quadrupole_coupling_size_MHz": 5.94, "highest_NQR_line_MHz": 1.74}, "O5": {"Vzz_1e21_V_per_m2": 7.99, "asymmetry": 0.6, "Vzz_axis": "towards a neighbouring P", "isotope": "17O", "quadrupole_coupling_size_MHz": 4.95, "highest_NQR_line_MHz": 1.4}, "O6": {"Vzz_1e21_V_per_m2": 9.63, "asymmetry": 0.2, "Vzz_axis": "towards a neighbouring P", "isotope": "17O", "quadrupole_coupling_size_MHz": 5.96, "highest_NQR_line_MHz": 1.77}, "O7": {"Vzz_1e21_V_per_m2": 10.1, "asymmetry": 0.18, "Vzz_axis": "towards a neighbouring P", "isotope": "17O", "quadrupole_coupling_size_MHz": 6.28, "highest_NQR_line_MHz": 1.87}, "O8": {"Vzz_1e21_V_per_m2": 10.0, "asymmetry": 0.27, "Vzz_axis": "towards a neighbouring P", "isotope": "17O", "quadrupole_coupling_size_MHz": 6.22, "highest_NQR_line_MHz": 1.84}, "O9": {"Vzz_1e21_V_per_m2": 9.32, "asymmetry": 0.28, "Vzz_axis": "towards a neighbouring P", "isotope": "17O", "quadrupole_coupling_size_MHz": 5.77, "highest_NQR_line_MHz": 1.7}}}, "ground_state": {"method": "r²SCAN+U", "program": "dft", "energy_above_hull_meV_per_atom": 0, "magnetic_order": "antiferromagnetic"}, "notes_on_the_results": {"notes": ["By Löwdin's projections, O1's p orbital along the axis of Vzz holds 1.49 electrons, and the two across it 1.83 each on average; O7's p orbital along the axis of Vzz holds 1.54 electrons, and the two across it 1.78 each on average; O8's p orbital along the axis of Vzz holds 1.54 electrons, and the two across it 1.78 each on average. These counts move charge from anions to cations, so they compare only between sites with like neighbours, and to about 0.03 electron. In our tests such counts followed large changes of a gradient, but not always those of about 10%.", "Where the asymmetry is near 1, Vzz's sign and axis say little.", "The remaining notes are on the crystal's structure and ground state.", "The electrons with a U may settle in several states, and this is the lowest that a search found in this cell."]}, "run_times": {"this_property": ["r²SCAN+U single point with electric field gradients (96 atoms, 40 k-points, spin-polarised): 3.1 min on 16 vCPUs (AMD EPYC).", "r²SCAN+U single point (96 atoms, 40 k-points, spin-polarised): 9.9 min on 16 vCPUs (AMD EPYC).", "Together these used 3.5 vCPU-hours."]}}